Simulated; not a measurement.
{"material": "amorphous Ta₄₄Ti₃₀Si₂₁La₅ oxide", "family": "optical oxide films and glasses", "design": {"base": "Ta", "second": "La", "second_percent": 5, "third": "Ti", "third_percent": 30, "fourth": "Si", "fourth_percent": 21}, "nominal_atomic_percent": {"La": 1.56, "O": 68.7, "Si": 6.57, "Ta": 13.77, "Ti": 9.39}, "method": "One cell of this glass, which learned potentials quenched from the melt and DFT then relaxed. One cell's values scatter about the glass's. Springs kept the hot anions from pairing. So fast a quench leaves more disorder than a real glass has, and the composition may really crystallise or unmix. VASP then calculated the cells in r²SCAN+rVV10 at one k-point, without spin. A cell counts as relaxed if no force is over 0.15 eV/Å. A learned potential proposes how the ions follow a strain or a field, and directions in which it slides are pinned. That can leave one cell's modulus a fifth too high. The moduli are Voigt's averages, an upper bound. Neighbours are counted within 1.32 times the cation's usual distance to its three nearest anions, and their means are over the cations. The mean bond length averages each kind of bond's median. The formation energy is from the elements' crystals and molecules, whose runs had their own cutoff and k-meshes, with no correction. The electrons' responses are plain r²SCAN's. The spectrum is of independent electrons on a finer mesh, with the empty bands raised by HSE06's shift. Tauc's line is fitted where α is 30,000 to 200,000 per cm, and no gap is given where it ends well below the cells' lowest transitions. The index is at 633 nm, from ε∞ in a finite field, with that spectrum's dispersion.", "check_against_measurements": {"summary": "Against measurements on dense films and bulk glasses of oxides and oxynitrides, this method's mean error, and its root-mean-square error in a change, were: density 1% low and 5% (45 cases); Young's modulus 18% low and 21% (29 cases); index 1% high and 3% (34 cases); dielectric constant κ 3% low and 37% (76 cases); Tauc gap 13% low and 23% (31 cases, and 1 with no value). Over amorphous materials of all sorts, they were 1% high and 2% for 50 bond lengths, and 1% high and 13% for 53 coordination numbers. No formation energy or thermal conductivity was compared.", "properties": {"density": {"bar": "met", "least_change_taken_as_resolved": "12%"}, "Young's modulus": {"bar": "missed, with an error in a change of 21% (23% among films), against a bar of 11% and 64% for predicting no change", "least_change_taken_as_resolved": "26%"}, "refractive index": {"bar": "missed, with an error in a change of 4.1% among films, against a bar of 3.5% and 19% for predicting no change", "least_change_taken_as_resolved": "7%"}, "dielectric constant κ": {"bar": "missed, with an error in a change of 37% (45% among films), against a bar of 15% and 90% for predicting no change", "least_change_taken_as_resolved": "57%"}, "Tauc gap": {"bar": "missed, with an error in a change of 23%, against a bar of 9% and 39% for predicting no change", "least_change_taken_as_resolved": "26%"}, "mean bond length": {"bar": "missed, with an error in a change of 2.7% among films, against a bar of 2% and 22% for predicting no change", "least_change_taken_as_resolved": "4%"}, "mean coordination number": {"bar": "missed, with an error in a change of 13% (15% among films), against a bar of 10% and 69% for predicting no change", "least_change_taken_as_resolved": "17%"}}}, "atoms_in_the_cell": {"La": 2, "O": 70, "Si": 6, "Ta": 14, "Ti": 10}, "density_g_per_cm3": 5.508, "youngs_modulus_gpa": 97.776, "mean_coordination": 5.469, "mean_bond_length_angstrom": 1.943, "formation_energy_ev_per_atom": -3.138, "static_dielectric_constant": 16.861, "refractive_index": 2.047, "tauc_gap_ev": 4.422, "bulk_modulus_gpa": 76.479, "shear_modulus_gpa": 37.988, "electronic_dielectric_constant": 4.015, "hse06_gap_between_levels_at_gamma_ev": 4.128, "failures": [], "structure_from_the_learned_potential": {"cubic_cell_side_angstrom": 11.211, "positions_angstrom": {"La": [[1.012, 0.873, 5.08], [8.886, 1.553, 8.431]], "O": [[7.831, 6.857, 2.474], [1.15, 1.562, 2.59], [10.231, 5.005, 5.208], [10.5, 2.476, 4.077], [0.978, 4.237, 3.249], [10.043, 2.788, 6.787], [9.084, 0.805, 2.165], [0.954, 5.532, 7.083], [5.394, 0.687, 5.622], [4.077, 1.413, 8.677], [2.163, 0.39, 7.159], [2.871, 7.868, 4.047], [4.524, 7.693, 0.701], [9.281, 10.822, 6.911], [8.922, 7.013, 9.57], [1.248, 9.643, 5.841], [9.571, 8.235, 4.997], [2.372, 7.843, 7.468], [6.934, 9.645, 5.719], [0.154, 0.563, 8.89], [2.984, 2.285, 4.391], [4.905, 10.626, 10.521], [3.33, 3.523, 1.839], [5.367, 2.499, 0.706], [5.439, 6.532, 5.685], [1.847, 2.766, 8.303], [4.249, 9.617, 6.135], [10.456, 9.303, 9.954], [0.165, 8.268, 2.836], [0.614, 6.95, 5.121], [3.029, 2.567, 10.522], [1.129, 3.407, 5.881], [4.824, 5.68, 2.789], [5.519, 3.279, 4.285], [11.143, 10.668, 1.314], [3.011, 5.173, 8.83], [9.034, 9.357, 2.338], [6.585, 6.133, 8.418], [7.788, 8.888, 8.245], [6.97, 7.708, 0.007], [3.468, 0.95, 1.431], [10.032, 6.043, 2.712], [5.853, 10.597, 7.904], [9.602, 5.249, 0.263], [9.669, 1.112, 10.865], [10.65, 10.779, 3.966], [9.833, 5.311, 7.685], [10.825, 3.666, 9.343], [2.555, 7.651, 10.042], [8.368, 4.009, 3.426], [0.149, 6.722, 9.465], [2.044, 10.357, 3.42], [8.086, 3.857, 9.538], [6.71, 1.842, 7.691], [2.677, 9.625, 0.795], [2.736, 10.153, 9.036], [5.172, 8.273, 9.321], [8.145, 3.024, 0.934], [4.712, 3.503, 6.983], [8.235, 6.853, 6.326], [6.989, 1.429, 10.153], [3.077, 5.222, 4.691], [5.639, 8.055, 3.116], [10.266, 8.129, 7.54], [6.78, 5.157, 0.946], [5.365, 3.845, 9.705], [1.476, 0.461, 10.893], [7.443, 4.145, 6.144], [10.525, 2.988, 1.472], [7.871, 1.855, 5.244]], "Si": [[5.657, 10.45, 6.305], [10.245, 7.893, 9.181], [9.328, 1.934, 1.048], [0.241, 2.862, 2.781], [3.759, 2.398, 0.762], [9.957, 10.676, 2.539]], "Ta": [[9.032, 3.303, 5.048], [3.823, 3.68, 3.674], [6.122, 2.41, 6.017], [1.955, 11.08, 1.692], [8.614, 9.189, 6.569], [9.499, 5.027, 9.602], [2.097, 1.001, 9.074], [2.644, 9.671, 7.127], [3.87, 3.519, 8.691], [3.862, 8.901, 10.615], [8.606, 5.11, 1.875], [6.099, 6.915, 1.476], [1.152, 5.071, 5.002], [4.521, 6.976, 4.102]], "Ti": [[9.598, 7.804, 3.164], [6.684, 3.123, 10.877], [10.964, 10.986, 10.54], [6.83, 5.825, 6.674], [6.888, 7.689, 9.359], [5.586, 0.506, 9.282], [1.258, 8.707, 4.156], [10.197, 6.575, 6.263], [1.901, 6.628, 8.739], [0.222, 3.841, 7.564]]}}, "structure_relaxed_by_dft": {"cubic_cell_side_angstrom": 11.134, "positions_angstrom": {"La": [[1.174, 0.911, 4.987], [8.764, 1.387, 8.305]], "O": [[7.778, 6.88, 2.548], [1.182, 1.648, 2.543], [10.136, 4.953, 5.242], [10.476, 2.485, 4.108], [0.98, 4.304, 3.243], [9.991, 2.737, 6.832], [9.106, 0.839, 2.223], [0.833, 5.64, 7.038], [5.258, 0.59, 5.248], [3.932, 1.337, 9.039], [2.394, 0.342, 6.965], [2.73, 7.731, 3.799], [4.372, 7.496, 0.737], [9.243, 10.721, 6.823], [8.824, 7.013, 9.556], [1.465, 9.546, 5.77], [9.472, 8.188, 4.992], [2.578, 7.702, 7.342], [6.893, 9.606, 5.637], [0.048, 0.46, 8.723], [3.019, 2.434, 4.413], [5.024, 10.271, 10.28], [3.43, 3.728, 1.993], [5.432, 2.647, 0.764], [5.411, 6.512, 5.807], [1.838, 2.649, 8.28], [4.264, 9.168, 5.455], [10.356, 9.261, 9.968], [0.143, 8.232, 2.745], [0.535, 6.963, 5.065], [3.13, 3.18, 10.602], [1.163, 3.484, 5.923], [4.878, 5.801, 3.043], [5.617, 3.223, 4.306], [11.13, 10.644, 1.302], [3.037, 5.153, 8.565], [8.974, 9.332, 2.328], [6.659, 6.004, 8.477], [7.567, 8.964, 8.239], [6.847, 7.762, 0.07], [3.458, 1.172, 1.287], [9.939, 5.977, 2.766], [4.889, 10.304, 7.459], [9.413, 5.275, 0.307], [9.601, 1.146, 10.808], [10.729, 10.627, 3.945], [9.681, 5.249, 7.65], [10.967, 3.869, 9.367], [2.411, 7.532, 9.978], [8.268, 3.959, 3.49], [0.113, 6.667, 9.407], [2.146, 10.371, 3.301], [8.2, 3.644, 9.468], [6.536, 1.171, 7.522], [2.761, 9.67, 0.706], [2.645, 9.958, 8.899], [5.034, 7.973, 9.188], [8.039, 2.997, 0.947], [4.663, 3.113, 7.008], [8.147, 6.83, 6.344], [6.834, 1.279, 9.984], [3.087, 5.299, 4.846], [5.585, 8.192, 3.146], [10.141, 8.112, 7.539], [6.658, 5.214, 1.083], [5.475, 3.781, 9.507], [1.472, 0.534, 10.724], [7.35, 3.979, 6.255], [10.423, 3.059, 1.5], [7.877, 1.742, 5.321]], "Si": [[5.448, 10.247, 5.893], [10.161, 7.86, 9.175], [9.261, 1.964, 1.081], [0.248, 2.926, 2.791], [3.83, 2.687, 0.828], [9.955, 10.601, 2.543]], "Ta": [[8.964, 3.257, 5.092], [3.941, 3.843, 3.793], [6.036, 2.217, 5.956], [2.027, 0.008, 1.584], [8.501, 9.105, 6.559], [9.461, 5.022, 9.571], [1.963, 0.805, 8.776], [2.93, 9.502, 6.991], [3.8, 3.457, 8.766], [3.793, 8.678, 10.523], [8.465, 5.085, 1.931], [6.016, 6.961, 1.59], [1.173, 5.129, 4.975], [4.487, 7.208, 4.269]], "Ti": [[9.524, 7.75, 3.156], [6.686, 2.967, 10.666], [10.88, 10.94, 10.504], [6.796, 5.726, 6.729], [6.802, 7.64, 9.354], [5.451, 0.315, 9.048], [1.255, 8.755, 4.022], [10.111, 6.56, 6.229], [1.874, 6.548, 8.577], [0.17, 3.877, 7.529]]}}, "run_times": ["melt and quench on the learned potential PET-MAD-S 1.6 (with VASP's single points, to correct its pressure), 6 runs (96 to 102 atoms): 5,563 to 8,543 s each on 4 vCPUs (AMD EPYC, Intel Xeon).", "r²SCAN+rVV10 relaxation in VASP, 6 runs (96 to 102 atoms): 880 to 2,729 s each on 16 vCPUs (AMD EPYC).", "r²SCAN response to a field in VASP, 4 runs (96 to 102 atoms): 1,698 to 3,211 s each on 16 vCPUs (AMD EPYC, Intel Xeon).", "r²SCAN+rVV10 force constants in VASP, 4 runs (96 to 102 atoms): 815 to 1,132 s each on 16 vCPUs (AMD EPYC, Intel Xeon).", "r²SCAN+rVV10 elastic constants in VASP, 6 runs (96 to 102 atoms): 1,211 to 3,694 s each on 16 vCPUs (AMD EPYC).", "HSE06 levels in VASP, 4 runs (96 to 102 atoms): 177 to 398 s each on 16 vCPUs (AMD EPYC, Intel Xeon).", "r²SCAN optical spectrum in VASP, 4 runs (96 to 102 atoms): 564 to 1,026 s each on 16 vCPUs (AMD EPYC, Intel Xeon).", "r²SCAN response to a field in VASP (again, by damped steps, as the Born charges had missed their sum rule) (102 atoms): 4,417 s on 16 vCPUs (AMD EPYC)."]}